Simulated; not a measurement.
{"property": "how strain changes a hop's barrier", "host": "quartz-type GeO2", "formula": "GeO2", "defect": "an interstitial Sb", "symbol": "Sb_i", "method": "Plane-wave PAW DFT, in a supercell of 126 sites with one k-point away from Γ, Gaussian smearing of 0.01 eV and no symmetry, at 0 K and without vibrations, dispersion or spin–orbit coupling. The starts are the lowest form and the highest saddle of the lowest path for long-range travel that a search with elastic bands had found in r²SCAN, without strain and with an older build. r²SCAN relaxed the atoms to 0.005 eV/Å without strain, and to 0.01 at each strain of the series. The saddle, to twice those forces, came from a minimum-mode search that tested its curvature and order once but not its ends, and was mostly followed by relaxations across that mode and our own Newton steps along it. HSE06 and PBEsol each moved the atoms again, without strain. Each method has its own lattice and elastic constants, and its cutoff's middle is 570 eV in r²SCAN, 510 eV in HSE06 and 510 eV in PBEsol. Each relaxed cell was searched for lower electronic states. A strained one starts from the unstrained structure and magnetic order, so another form may come lower under strain. Dipoles come from the stress less the perfect supercell's, averaged over the defect's own symmetry. Charged formation energies have Kumagai and Oba's correction, with r²SCAN's static permittivity and its slope in the strain. Their dipoles take the band edge's own slope, in place of the program's estimated offset. A barrier is a plain difference of energies.", "known_error": "This kind missed its check against measurements. The main methods missed five measured migration volumes, all small, by 93% of their mean size on average. Only one was in a host with a gap, germanium, where r²SCAN has the right sign but over twice the size. No saddle's anisotropy was checked. A migration volume can depend on the supercell's size, mostly in oxides and Ge. In r²SCAN a larger supercell changed 13 of 77 migration volumes by over 10% and 0.5 Å³, with a median of 19% among those. Ten of them were among the 32 in oxides, and two among the five in Ge.", "definitions": "Strain and stress are positive in tension. The conventional cell's a lies along x and its b in the plane of x and y, and tensors are listed as xx, yy, zz, yz, xz and xy. The elastic dipole is minus the formation energy's slope in the strain, with the atoms' chemical potentials fixed. The relaxation volume is that energy's slope in the pressure, where 1 Å³ is 6.24 meV/GPa. It's the crystal's change of volume at a fixed number of sites. An atom's listed neighbours are only its nearest, and may leave out bonds that are over about a tenth longer. A charged defect's values depend on where its electrons go, and have the Fermi level tied to the valence band's top unless they name the conduction band. Where a strain splits either edge, dipoles and slopes take its mean. The barrier is the saddle's energy over the lowest form's, which needn't lie beside it, and leaves out the defect's formation. The migration dipole is the saddle's less the mean over the lowest form's orientations, and a positive migration volume means that pressure raises the barrier. Under biaxial strain the crystal is a film on the named plane with a free face, and under uniaxial stress a bar along the named direction with free sides, both by linear elasticity. Slopes are for the printed orientation under each equivalent plane or direction. The series takes at each sign the one that lowers the energy most, as if the defect could turn, and does so for the form and the saddle separately, so it gives the easiest copy of this hop, which needn't be enough for long-range travel. The barrier's slopes hold only while a strain splits the lowest form's orientations by less than kT.", "notes": ["Another saddle on the path lay within 0.15 eV of this one, and could become the highest under strain.", "Another form lay within 0.15 eV of the lowest, and could fall below it under strain.", "Another path's top lay within 0.15 eV of this saddle, and could come lower under strain.", "This charge needn't be the stable one at a given Fermi level.", "Without strain, one such path runs only along one line, or any equivalent one, and the search found none as low that spreads further."], "host_crystal": {"space_group": "P3_121", "a_b_c_Å": {"r²SCAN": [4.987, 4.987, 5.675], "HSE06": [5.066, 5.066, 5.698], "PBEsol": [4.989, 4.989, 5.691]}, "volume_per_atom_Å3": {"r²SCAN": 13.58, "HSE06": 14.07, "PBEsol": 13.63}, "bulk_modulus_GPa": {"r²SCAN": 40, "HSE06": 37, "PBEsol": 36}, "elastic_constants_in_r²SCAN_GPa": {"C11": 62, "C12": 24, "C13": 25, "C33": 111, "C44": 34, "C66": 19}, "band_gap_eV": {"r²SCAN": 4.22, "HSE06": 5.51, "PBEsol": 3.38}, "gap_under_pressure_meV_per_GPa": {"r²SCAN": 41.7, "HSE06": 56.0, "PBEsol": 31.1}}, "lowest_form": {"charge": 3, "net_spin_μB": 0, "structure_in_r²SCAN": {"point_group_within_0.1_Å": "1", "in_words": "One Sb lies between the sites, with 2 O at 1.94 to 1.97 Å. One Ge lies between the sites, with 4 O at 1.70 to 1.86 Å. One Ge lies between the sites, with 3 O at 1.72 to 1.73 Å and 1 O at 1.92 Å. A site of Ge, which in the perfect crystal has 4 neighbours at a mean 1.75 Å, is empty, with 1 O at 1.69 Å and 3 O at 1.89 to 2.04 Å from its middle. A site of Ge, which in the perfect crystal has 4 neighbours at a mean 1.75 Å, is empty, with 2 O at 1.66 to 1.75 Å and 2 O at 1.91 to 1.92 Å from its middle. The host's other largest moves are O by 0.55 Å, O by 0.46 Å, O by 0.39 Å and O by 0.39 Å.", "nearest_atoms_Å": ["Ge -0.72 0.46 2.22", "Ge 2.06 -0.81 -1.72", "Sb -0.87 0.62 -0.95", "O -2.33 -0.40 -0.17", "O 0.63 -1.79 -1.52", "O 2.93 -0.86 -0.25", "O -1.91 1.71 2.08", "O -1.46 -0.99 2.75", "O 0.16 0.52 0.73", "O 1.36 0.65 -2.32", "O 3.36 -1.05 -3.03", "O 0.73 0.69 3.45"]}, "Bader_charges_and_volumes_in_r²SCAN": "Sb +2.04 e and 17.7 Å³; Ge +2.54 e and 7.8 Å³; Ge +2.50 e and 7.9 Å³; the perfect host's Ge +2.56 e and 7.6 Å³; the perfect host's O -1.28 e and 16.6 Å³", "elastic_dipole_eV": {"r²SCAN": [5.7, 1.9, 9.1, 1.4, -3.9, -3.3], "HSE06": [3.8, 0.6, 7.0, 1.2, -3.4, -2.7], "PBEsol": [5.3, 1.9, 8.4, 1.0, -3.3, -2.5]}, "relaxation_volume_Å3": {"r²SCAN": 18.9, "HSE06": 13.4, "PBEsol": 19.5}, "relaxation_volume_with_the_Fermi_level_at_the_conduction_band_Å3": {"r²SCAN": 38.9, "HSE06": 40.4, "PBEsol": 34.4}}, "saddle": {"charge": 3, "net_spin_μB": 0, "structure_in_r²SCAN": {"point_group_within_0.1_Å": "1", "in_words": "One Sb lies between the sites, with 3 O at 1.93 to 2.18 Å. One Ge lies between the sites, with 3 O at 1.68 to 1.72 Å. One Ge lies between the sites, with 4 O at 1.71 to 1.89 Å. A site of Ge, which in the perfect crystal has 4 neighbours at a mean 1.75 Å, is empty, with 1 O at 1.61 Å and 3 O at 1.82 to 1.99 Å from its middle. A site of Ge, which in the perfect crystal has 4 neighbours at a mean 1.75 Å, is empty, with 4 O at 1.85 to 2.03 Å from its middle. The host's other largest moves are O by 0.63 Å, O by 0.53 Å, O by 0.46 Å and O by 0.41 Å.", "nearest_atoms_Å": ["Ge 2.76 -1.37 0.70", "Ge -2.88 0.77 -1.71", "Sb -0.02 0.39 0.40", "O 1.03 -0.25 2.07", "O 3.95 -1.57 1.87", "O 1.68 -2.68 0.51", "O -3.29 2.42 -1.56", "O 2.36 -0.02 -0.29", "O -3.29 0.00 -0.23", "O -1.22 0.62 -2.20", "O -3.76 -0.30 -2.98", "O -1.06 1.87 1.08", "O -1.32 -0.91 1.58"]}, "Bader_charges_and_volumes_in_r²SCAN": "Sb +2.03 e and 17.7 Å³; Ge +2.49 e and 8.4 Å³; Ge +2.54 e and 7.8 Å³", "elastic_dipole_eV": {"r²SCAN": [4.4, 5.7, 8.7, 1.5, 1.6, -1.0], "HSE06": [2.4, 4.7, 6.5, 1.5, 2.1, -0.4], "PBEsol": [3.9, 5.1, 7.6, 1.2, 1.9, -0.7]}, "relaxation_volume_Å3": {"r²SCAN": 22.8, "HSE06": 17.8, "PBEsol": 22.2}, "relaxation_volume_with_the_Fermi_level_at_the_conduction_band_Å3": {"r²SCAN": 42.8, "HSE06": 44.7, "PBEsol": 37.2}}, "hop": {"largest_moves_between_its_ends": "Ge by (-0.9, 0.4, 0.9) Å", "barrier_eV": {"r²SCAN": 0.86, "HSE06": 0.84, "PBEsol": 0.8}, "migration_dipole_eV": {"r²SCAN": [0.6, 1.9, -0.5, 1.5, 1.6, -1.0], "HSE06": [0.2, 2.5, -0.5, 1.5, 2.1, -0.4], "PBEsol": [0.3, 1.5, -0.9, 1.2, 1.9, -0.7]}, "migration_volume_Å3": {"r²SCAN": 3.9, "HSE06": 4.2, "PBEsol": 2.6}, "slopes_of_the_barrier": {"meV_per_%_of_biaxial_strain": {"(0 0 1)": {"r²SCAN": -27, "HSE06": -29, "PBEsol": -22}}, "meV_per_%_of_strain_under_uniaxial_stress": {"[1 0 0]": {"r²SCAN": 0, "HSE06": 2, "PBEsol": 1}, "[1 1 0]": {"r²SCAN": -3, "HSE06": -15, "PBEsol": -4}, "[0 1 0]": {"r²SCAN": -24, "HSE06": -19, "PBEsol": -19}}}, "classical_rates_with_an_assumed_prefactor_of_1e13_per_s": {"at_400_°C": {"log10_of_hops_per_s": {"r²SCAN": 6.5, "HSE06": 6.7, "PBEsol": 7.0}, "factor_at_1_GPa_of_pressure": {"r²SCAN": 0.66, "HSE06": 0.64, "PBEsol": 0.75}, "range_of_the_methods_in_decades": 0.5}}}, "agreement_of_the_methods": "Each of the defect's volumes and slopes has 3 methods. Of the 8 that aren't close to zero, they agree on every sign, and their range is a median 24% of the largest size.", "series_in_r²SCAN": {"hydrostatic_pressure": {"volume_change_%": [-1.5, 0.0, 1.5], "pressure_GPa": [0.62, 0.0, -0.58], "lowest_form": {"mean_distance_from_Sb_to_its_2_nearest_O_Å": [1.959, 1.958, 1.956]}, "saddle": {"mean_distance_from_Sb_to_its_2_nearest_O_Å": [2.009, 2.005, 2.002]}, "barrier_eV": [0.879, 0.864, 0.85]}, "biaxial_strain_on_(0 0 1)": {"strain_%": [-2.0, -1.0, 0.0, 1.0, 2.0], "stress_GPa": [-1.6, -0.77, 0.0, 0.72, 1.4], "volume_change_per_unit_strain": 1.54, "lowest_form": {"mean_distance_from_Sb_to_its_2_nearest_O_Å": [1.958, 1.958, 1.958, 1.957, 1.957]}, "saddle": {"mean_distance_from_Sb_to_its_2_nearest_O_Å": [2.01, 2.008, 2.005, 2.003, 2.0]}, "barrier_eV": [0.923, 0.892, 0.864, 0.837, 0.809]}, "uniaxial_stress_along_[1 0 0]_unless_another_is_named": {"strain_%": [-1.0, 0.0, 1.0], "stress_GPa": [-0.51, 0.0, 0.51], "volume_change_per_unit_strain": 0.52, "lowest_form": {"direction": ["[1 1 0]", null, "[0 1 0]"], "mean_distance_from_Sb_to_its_2_nearest_O_Å": [1.958, 1.958, 1.956]}, "saddle": {"direction": ["[1 0 0]", null, "[0 1 0]"], "mean_distance_from_Sb_to_its_2_nearest_O_Å": [2.007, 2.005, 2.006]}, "barrier_eV": [0.92, 0.864, 0.866]}}, "run_times": ["r²SCAN relaxation and search for lower states of the perfect supercell, in the DFT code (126 atoms): 163 s on 8 vCPUs (AMD EPYC).", "r²SCAN relaxation and search for lower states, in the DFT code (127 atoms): 220 s on 8 vCPUs (AMD EPYC 9755).", "r²SCAN relaxations and searches for lower states under strain of the perfect supercell, in the DFT code, 5 runs (126 atoms): 282 to 510 s each on 8 vCPUs (AMD EPYC).", "r²SCAN relaxations and searches for lower states under strain, in the DFT code (127 atoms): 1,015 s on 8 vCPUs (AMD EPYC 9755).", "r²SCAN saddle search and search for lower states, in the DFT code (127 atoms): 1,186 s on 8 vCPUs (AMD EPYC 9755).", "r²SCAN saddle searches and searches for lower states under strain, in the DFT code (127 atoms): 1,258 s on 8 vCPUs (AMD EPYC 9755).", "HSE06 relaxation and search for lower states of the perfect supercell, in the DFT code (126 atoms): 28 s on one H200.", "HSE06 relaxation and search for lower states, in the DFT code (127 atoms): 27 s on one H100.", "HSE06 saddle search and search for lower states, in the DFT code (127 atoms): 33 s on one H100.", "PBEsol relaxation and search for lower states of the perfect supercell, in the DFT code (126 atoms): 83 s on 8 vCPUs (AMD EPYC).", "PBEsol relaxation and search for lower states, in the DFT code (127 atoms): 118 s on 8 vCPUs (AMD EPYC 9755).", "PBEsol saddle search and search for lower states, in the DFT code (127 atoms): 129 s on 8 vCPUs (AMD EPYC 9755)."]}